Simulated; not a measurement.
{"formula": "SrAu3Ge3", "space_group": "P2_1/m", "property": "Mössbauer parameters", "of": {"nucleus": "197Au"}, "method": {"name": "r²SCAN", "program": "dft", "known_error": "Those of linear gold(I) were 11 to 38% too small, and those of square-planar gold(III) up to 1.9 mm/s off, most of all where the measured one is near zero."}, "notes": ["Spin–orbit coupling is left out, which can move the gradients at and beside Au. In our tests it moved some heavy elements' by next to nothing, and Bi's in Bi₂Se₃ by over half.", "The line was fitted to shifts from −1.47 to +2.45 mm/s, so one outside that range may be further off."], "structure": {"cell": {"a": 8.146, "b": 4.629, "c": 9.464, "beta": 112.38}, "sites": [["Sr", "2e", 0.1468, 0.25, 0.2838], ["Au", "2e", 0.1372, 0.25, 0.9176], ["Au", "2e", 0.556, 0.25, 0.7087], ["Au", "2e", 0.8932, 0.25, 0.4838], ["Ge", "2e", 0.2232, 0.25, 0.6861], ["Ge", "2e", 0.5681, 0.25, 0.4236], ["Ge", "2e", 0.8071, 0.25, 0.9656]], "relaxed_in": "r²SCAN", "starting_structure": "a calculated one from the Alexandria database"}, "values": {"sites": {"Au1": {"isomer_shift_mm_per_s": null, "quadrupole_splitting_mm_per_s": 3.63, "Vzz_1e21_V_per_m2": 32.7, "asymmetry": 0.54, "Vzz_axis": "at 73° to its shortest bond (to Ge)"}, "Au2": {"isomer_shift_mm_per_s": null, "quadrupole_splitting_mm_per_s": -1.34, "Vzz_1e21_V_per_m2": -12.6, "asymmetry": 0.14, "Vzz_axis": "towards a neighbouring Ge"}, "Au3": {"isomer_shift_mm_per_s": null, "quadrupole_splitting_mm_per_s": 3.59, "Vzz_1e21_V_per_m2": 33.5, "asymmetry": 0.25, "Vzz_axis": "at 85° to its shortest bond (to Ge)"}}}, "ground_state": {"method": "r²SCAN", "program": "dft", "energy_above_hull_meV_per_atom": 137, "magnetic_order": "none"}, "notes_on_the_results": {"notes": ["The parameters are for atoms at rest. Velocities are for the γ ray of 77.3 keV. The splitting has the sign of eQVzz, for the ground level's tabulated quadrupole moment Q of +547 mb (Stone, IAEA, INDC(NDS)-0833, 2021). A site's number counts its element's sites in the structure's order.", "At Au1 the isomer shift comes out as +4.58 mm/s.", "At Au2 the isomer shift comes out as +3.80 mm/s.", "At Au3 the isomer shift comes out as +3.81 mm/s.", "By Löwdin's projections in the DFT code, Au1's d orbitals hold 9.57 electrons, and dxy + dx²−y² − (dxz + dyz)/2 − dz² is −0.10, with z along the axis of Vzz; Au2's d orbitals hold 9.55 electrons, and dxy + dx²−y² − (dxz + dyz)/2 − dz² is +0.01, with z along the axis of Vzz; Au3's d orbitals hold 9.59 electrons, and dxy + dx²−y² − (dxz + dyz)/2 − dz² is −0.08, with z along the axis of Vzz. These counts move charge from anions to cations, so they compare only between sites with like neighbours, and to about 0.03 electron. A positive imbalance makes Vzz more positive, but uneven p orbitals, which aren't counted, often outweigh it.", "The isomer shift is against a source in Pt, from the density at the nucleus by a straight line that is fitted to the measured shifts of 12 sites. It misses those by nearly a fifth of their range, so the shift isn't given as a value."]}, "run_times": {"this_property": ["r²SCAN single point with electric field gradients (14 atoms, 588 k-points): 91 s on 16 vCPUs (Intel Xeon).", "r²SCAN single point with electric field gradients on a coarser k-mesh as a check (14 atoms, 270 k-points): 56 s on 4 vCPUs (Intel Xeon).", "r²SCAN single point (14 atoms, 270 k-points): 37 s on 16 vCPUs (Intel Xeon).", "Together these used 38 vCPU-minutes."]}}